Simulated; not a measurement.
{"formula": "Rb2Mn2US6", "space_group": "C2/m", "property": "orbital make-up of the electronic states", "method": {"name": "r²SCAN+rVV10, with Löwdin's projections of the states", "program": "our DFT code", "known_error": "In our tests on 61 crystals, our DFT code and VASP agreed within 0.05 eV on a centre and 1 point on a share nine times in ten, but another choice of orbitals often changes a share by 10 to 60% of itself, and typically moves a centre by 0.1 eV, or by 0.3 for an early metal's d and 0.7 for a metal's p."}, "notes": ["Our DFT code projects the states on free atoms' orbitals, made orthogonal by Löwdin's method, and our own script averages over energy, so counts and shares are approximate.", "A shell's centre is the mean energy of the middle 80% of its filled states, over all its element's atoms, and its marks are the means around their 10% and 90% points. Its count includes its share of the bonds, so a formally empty shell has one too.", "Energies are from the Fermi level, and states are counted down to −12 eV, or −17 for Rb 4p, U 6d and S 3p. A shell may have gaps between its marks, so its centre is a mean and needn't be a level. Weight in a distant band can pull a mark far out, and the centre too.", "In reality the 5f states of U are much changed by spin–orbit coupling and by correlation, which are left out, so their figures are only a rough guide.", "Densities of states are of both spins, and are converged to about 5%, except beside narrow peaks and in dips. Those at the Fermi level are averaged over about 0.1 eV, so beside a steep edge they take in its tail.", "The empty d shell of Rb isn't projected on, though those of Ca, Sr and Ba are. So the other atoms' figures take in part of that weight, and can read up to about a fifth higher than they would beside one of those three.", "The rest of the states lies in shells that aren't named, such as most elements' outer s, or in no orbital, as between the atoms. Most metals' empty p shells aren't projected on, so their neighbours' counts and shares take in part of that weight.", "The d shell of U is wide enough to take in part of the neighbours' states, so its weight in the filled states and at the Fermi level can be too high.", "These states are calculated without spin–orbit coupling, which would split Rb 4p.", "The remaining notes are on the crystal's structure and ground state.", "A partly filled 5f shell has several states in r²SCAN, and a calculation can end in one that is up to 0.1 eV per atom above the lowest, with another gap and another ranking of the magnetic orders.", "The ground state's moments on uranium are the spins alone, without the orbital moments that spin–orbit coupling brings. The real moments on uranium, and their order, may be quite different, or they may vanish.", "r²SCAN puts the filled 5f levels of uranium too high and the empty ones too low, which can close a gap, and then makes its magnetic order unreliable.", "r²SCAN+rVV10 can give a metal moments that are too large, or that the real one lacks, and can choose the wrong order."], "caution": "The crystal's structure or ground state is in some doubt; see the notes after the results.", "structure": {"cell": {"a": 6.55, "b": 10.959, "c": 8.169, "beta": 106.47}, "sites": [["Rb", "4g", 0, 0.1654, 0], ["Mn", "4h", 0, 0.3316, 0.5], ["U", "2c", 0, 0, 0.5], ["S", "4i", 0.2904, 0, 0.3256], ["S", "8j", 0.2216, 0.1741, 0.6838]], "relaxed_in": "r²SCAN+rVV10", "starting_structure": "a calculated one from the Alexandria database"}, "values": {"filled_shells": {"Rb 4p": {"electrons_per_atom": 6.0, "centre_eV": -11.48, "lower_mark_eV": -12.2, "upper_mark_eV": -11.2}, "Mn 3d": {"electrons_per_atom": 5.2, "centre_eV": -3.33, "lower_mark_eV": -4.5, "upper_mark_eV": -1.4}, "U 6d": {"electrons_per_atom": 2.6, "centre_eV": null, "lower_mark_eV": null, "upper_mark_eV": -2.4}, "U 5f": {"electrons_per_atom": 2.8, "centre_eV": -1.33, "lower_mark_eV": -2.9, "upper_mark_eV": -0.5}, "S 3p": {"electrons_per_atom": 4.8, "centre_eV": -2.91, "lower_mark_eV": -4.6, "upper_mark_eV": -1.4}}, "states_at_the_fermi_level_per_eV_per_atom": 0.15, "mean_states_per_eV_per_atom_in_ranges_from_the_fermi_level": {"−1.5 to 0 eV": 0.26, "−0.3 to 0 eV": 0.29, "0 to 0.3 eV": 0.19, "0 to 1.5 eV": 0.6}, "shares_at_the_fermi_level_percent": {"S 3p": 57, "Mn 3d": 29, "U 5f": 9, "U 6d": 1, "the rest": 4}, "states_at_the_fermi_level_per_eV_per_atom_of_its_element": {"Mn 3d": 0.24, "U 6d": 0.02, "U 5f": 0.15, "S 3p": 0.16}}, "ground_state": {"method": "r²SCAN+rVV10", "program": "our DFT code", "energy_above_hull_meV_per_atom": 30, "magnetic_order": "ferromagnetic", "kind_of_order_is_decided_in_this_method": false}, "notes_on_the_results": {"notes": ["Part of U 6d lies far down, among the s bands, which pull its lower mark down to −12.9 eV, and can pull its centre too, which comes out at −5.52 eV, so neither is given as a value.", "Within 1.5 eV of the Fermi level the density of states, per eV and atom and averaged over about 0.1 eV, is highest (2.18) at +1.40 eV. Unaveraged, it is under 0.002, as in a gap or a very light band, from about +0.48 to +0.93 eV.", "The remaining notes are on the crystal's structure and ground state.", "The magnetic order is undecided, since the lowest states are too close to rank with confidence.", "The ground state's bands, in r²SCAN+rVV10, touch or overlap only slightly, and that functional can close a real gap."]}, "run_times": {"this_property": ["Our DFT code, r²SCAN+rVV10 single point with density of states (11 atoms, 245 k-points, 1,296-point k-mesh for the density of states, spin-polarised): 3.5 min on 16 vCPUs (Intel Xeon)."]}}